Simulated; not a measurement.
{"formula": "CaCO3", "space_group": "R-3c", "property": "the volume at which its energy is least, and the bulk modulus", "method": {"name": "AFQMC on the volume, starting from the crystal as relaxed in r²SCAN", "program": "Our DFT code; VASP 6.6.1", "by_quantity": ["bulk modulus: AFQMC, under hydrostatic pressure; in a supercell of 10 atoms, carried to the infinite crystal by the RPA", "volume: AFQMC; in a supercell of 10 atoms, carried to the infinite crystal by the RPA"], "in_general": "Auxiliary-field quantum Monte Carlo (AFQMC), without a constraint, in a supercell of up to 168 electrons, carried to the infinite crystal by Hartree–Fock and the random-phase approximation (RPA). It takes three volumes, without vibrations. For twelve simple crystals its volumes lay 0.9% above the measurements in Goldzak et al. (2022) on average, and r²SCAN's 1.2%. Its bulk moduli missed by 2% (at most 8%), and r²SCAN's by 3%. Our DFT code does the random walk, with harder atomic datasets than a ground state's, at their own cutoff. VASP gives Hartree–Fock and the RPA. Our own scripts choose the supercells, extrapolate in the basis and the k-mesh, and add the parts.", "caveats": ["Our DFT code calculated the energy by auxiliary-field quantum Monte Carlo (AFQMC) at 11.09, 12.26 and 13.55 Å³ per atom, in a supercell of 10 atoms at one k-point, with a basis made from PBEsol's orbitals. VASP carried it to the infinite crystal by the random-phase approximation (RPA) on Hartree–Fock orbitals. The cell's shape changes as it does under a slight pressure in r²SCAN. At each volume, r²SCAN relaxed the atoms.", "The errors are judged from the walk's noise, and from our tests on other crystals against measurements and in larger supercells."]}, "notes": ["Our DFT code calculated the energy by auxiliary-field quantum Monte Carlo (AFQMC) at 11.09, 12.26 and 13.55 Å³ per atom, in a supercell of 10 atoms at one k-point, with a basis made from PBEsol's orbitals. VASP carried it to the infinite crystal by the random-phase approximation (RPA) on Hartree–Fock orbitals. The cell's shape changes as it does under a slight pressure in r²SCAN. At each volume, r²SCAN relaxed the atoms.", "The errors are judged from the walk's noise, and from our tests on other crystals against measurements and in larger supercells. The curve's shape is r²SCAN's: the volume takes only its slope from AFQMC, and the bulk modulus its curvature too."], "structure": {"cell": {"a": 5.003, "c": 16.97}, "sites": [["Ca", "6b", 0, 0, 0], ["C", "6a", 0, 0, 0.25], ["O", "18e", 0.2571, 0, 0.25]], "relaxed_in": "r²SCAN", "starting_structure": "a measured one from the Crystallography Open Database"}, "values": {"volume_by_AFQMC_in_Å³_per_atom": 12.25, "correction_by_AFQMC_to_the_volume_in_%": -0.1, "bulk_modulus_by_AFQMC_in_GPa": 74}, "notes_on_the_results": {"notes": ["Volume by AFQMC: 12.25 ± 0.14 Å³ per atom, with the atoms at rest, which is 0.1% smaller than r²SCAN's 12.26. The difference is no more than the error, so it doesn't settle which volume is the larger.", "Bulk modulus by AFQMC: 74 ± 7 GPa, at that volume. On the same path r²SCAN gives 79 GPa, at its own volume.", "From the smallest volume to the largest, AFQMC's energy changes by −4 meV per atom, and r²SCAN's by −5. Of AFQMC's, Hartree–Fock gives −56, the RPA's correlation 57 and the walk −4.", "Found in the same way, and set against r²SCAN's, the volume with Hartree–Fock alone is about 5% larger, and with the RPA on Hartree–Fock orbitals it is about the same."], "on_the_method": {"uncertainty_of_the_calculation": {"bulk modulus": "7.0 GPa", "volume": "0.14 Å³ per atom"}}}, "run_times": {"this_calculation": ["Our DFT code, PBEsol ground state (10 atoms, 3×3×3 k-mesh): 2 s on 4 vCPUs (AMD EPYC).", "Our DFT code, r²SCAN relaxation in a fixed cell, 5 runs (10 atoms, 320 k-points): from 4 s (1 step) to 4 s (3 steps) on 16 vCPUs (AMD EPYC), summing to 20 s.", "Our DFT code, free-projection AFQMC energy with its PBEsol orbitals, 3 runs (10 atoms, 1 k-point, 60 correlated electrons, 195 orbitals): from 6.1 min (statistical error of 0.7 meV per atom) to 8.6 min (statistical error of 0.9 meV per atom) on 32 vCPUs, summing to 21 min."]}}